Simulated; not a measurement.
{"formula": "NaLi4ReO6", "space_group": "C2/m", "property": "relaxed structure and formation energy", "method": {"name": "r²SCAN", "program": "dft", "known_error": "On oxides and halides in our tests, it missed measured formation enthalpies by 0.07 eV per atom and volumes by 1% on average. Its competing phases and elements may have used any of our builds. Put on one zero, their energies agreed within 0.13 meV per atom in nine of ten, but about one magnetic run in fifty ended in another state."}, "notes": ["A learned potential took the relaxation's first steps, and DFT finished it. No distortion of lower symmetry was looked for, except any that an order of spins or orbitals brings, so the crystal may be unstable against one.", "The values with spin–orbit coupling rest on a further run, with no atom moved. All the others leave it out.", "The hull is built from a list of measured and predicted phases of these elements, in the same method. Most of those were relaxed by a learned potential and then loosely by DFT, which in a few left the potential's cell as it was.", "In our tests the cohesive energies of 22 transition metals missed by 0.4 eV per atom on average, and a compound carries its elements' errors in proportion.", "A label such as Li1 counts that element's sites, in the structure's order.", "The formation energy is relative to bcc Na, bcc Li, hcp Re and O₂ molecules.", "Our list of phases has no other structure of this formula, so none was compared.", "The gap in r²SCAN is typically 20 to 30% too narrow, by our tests."], "structure": {"cell": {"a": 5.213, "b": 8.729, "c": 5.132, "beta": 107.13}, "sites": [["Na", "2a", 0, 0, 0], ["Li", "4g", 0, 0.3335, 0], ["Li", "4h", 0, 0.1691, 0.5], ["Re", "2d", 0, 0.5, 0.5], ["O", "4i", 0.2708, 0, 0.7201], ["O", "8j", 0.208, 0.3453, 0.7211]], "relaxed_in": "r²SCAN", "before_relaxation": {"source": "a calculated one, made by putting other elements into a structure from the Materials Project or the Crystallography Open Database and relaxing it with the learned potential PET-OMat", "space_group": "C2/m", "cell": {"a": 5.3, "b": 8.848, "c": 5.223, "beta": 107.39}, "sites": [["Na", "2a", 0, 0, 0], ["Li", "4g", 0, 0.3352, 0], ["Li", "4h", 0, 0.1686, 0.5], ["Re", "2d", 0, 0.5, 0.5], ["O", "4i", 0.2695, 0, 0.7173], ["O", "8j", 0.206, 0.3451, 0.7223]]}}, "values": {"formation_energy_eV_per_atom": -2.074, "energy_above_hull_meV_per_atom": 25, "cohesive_energy_eV_per_atom": 4.74, "band_gap_eV": 2.72, "gap_is_direct": true, "least_direct_gap_eV": 2.72, "density_g_per_cm3": 4.95, "volume_Å3_per_atom": 9.3, "magnetic_order": "none", "formation_energy_with_spin_orbit_eV_per_atom": -2.068, "band_gap_with_spin_orbit_eV": 2.63, "least_direct_gap_with_spin_orbit_eV": 2.63, "dimensions_of_bonding": 3, "is_polar": false, "nearest_neighbours_Å": {"Re–O": 1.87, "Li–O": 2.03, "Na–O": 2.21}, "neighbours": {"Na": "6 O (4 at 2.21 and 2 at 2.29 Å) [NaO₆ octahedron, angles 75 to 105°]", "Li1": "6 O (2 at 2.04, 2 at 2.14 and 2 at 2.35 Å) [LiO₆ octahedron, uneven bonds, angles 79 to 97°]", "Li2": "6 O (2 at 2.03, 2 at 2.12 and 2 at 2.15 Å) [LiO₆ octahedron, angles 77 to 98°]", "Re": "6 O (2 at 1.87 and 4 at 1.89 Å) [ReO₆ octahedron]", "O1": "1 Re at 1.87 Å, 4 Li (2 at 2.12 and 2 at 2.14 Å) and 1 Na at 2.29 Å", "O2": "1 Re at 1.89 Å, 4 Li at 2.03 to 2.35 Å and 1 Na at 2.21 Å"}, "shortest_distances_of_other_pairs_Å": {"Li–Re": 2.89, "Li–Li": 2.91, "Na–Li": 2.91, "Na–Re": 3.07}, "lowest_mixture_of_other_formulas": [{"formula": "Li5ReO6", "space_group": "C2/m", "share_of_atoms": 0.8, "formation_energy_eV_per_atom": -2.145, "structure_is_from": "the Materials Project"}, {"formula": "Na5ReO6", "space_group": "C2/m", "share_of_atoms": 0.2, "formation_energy_eV_per_atom": -1.912, "structure_is_from": "the Materials Project"}], "energy_above_that_mixture_meV_per_atom": 25}, "notes_on_the_results": {"notes": ["Through its 6 O, Na shares edges with 10 Li and 2 Re, and corners with 4 Li and 2 Re. Through its 6 O, Li1 shares edges with 3 Na, 7 Li and 2 Re, and corners with 4 Li (Li–O–Li 167 to 169°) and 2 Re. Through its 6 O, Li2 shares edges with 2 Na, 7 Li and 3 Re, and corners with 2 Na and 4 Li (Li–O–Li 167 to 169°). Through its 6 O, Re shares edges with 2 Na and 10 Li, and corners with 2 Na and 4 Li.", "No moments survive from a start with parallel spins.", "The band gap is direct, at the zone-boundary point k = (0, 1, 0). Here k is in the reciprocal axes of the conventional cell."]}, "run_times": {"relaxation_and_ground_state": ["The learned potential PET-MAD, first guess at the structure, which DFT may not use (12 atoms): 11 s on 4 vCPUs (AMD EPYC).", "r²SCAN single point, 3 runs (12 atoms): from 6 s (60 k-points) to 24 s (392 k-points) on 4 vCPUs (Intel Xeon), summing to 53 s.", "r²SCAN relaxation (12 atoms, 84 k-points, 7 steps): 25 s on 4 vCPUs (Intel Xeon).", "r²SCAN single point with band energies (12 atoms, 84 k-points, bands at 152 k-points): 6 s on 16 vCPUs (Intel Xeon).", "r²SCAN single point with band energies, 2 runs (12 atoms, 84 k-points): 8 s (bands at 30 k-points) and 13 s (bands at 35 k-points) on 4 vCPUs (Intel Xeon).", "r²SCAN+SOC single point with band energies (12 atoms, 60 k-points, bands at 11 k-points): 7 s on 16 vCPUs (Intel Xeon).", "Together these used 11 vCPU-minutes."]}}